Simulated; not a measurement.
{"material": "amorphous Sb₃₀Te₃₈Se₃₂", "nominal_atomic_percent": {"Sb": 30.0, "Se": 32.0, "Te": 38.0}, "how_its_cells_were_made": "A learned potential (a NEP) cooled 6 melts of about 100 atoms (starting temperature 1200 K) at 0.7 K/ps, under 0.3 GPa, and another, PET-MAD, annealed them. VASP, in r²SCAN+rVV10 without spin, then relaxed each glass's atoms and volume at 0 K. The melts were cooled under a load, which was chosen to bring six trial glasses near their measured densities. So fast a quench leaves more disorder than a real glass has, and the composition may really crystallise or unmix.", "remarks": ["Some of these results are doubtful; see the notes after them."], "cell": "Number 2 of 5. One cell's values scatter about the glass's.", "atoms_in_the_cell": {"Sb": 30, "Se": 32, "Te": 38}, "structure": {"method": "A learned potential's quench, last relaxed in r²SCAN+rVV10 by our DFT code.", "cubic_cell_side_angstrom": 14.915, "positions_angstrom": {"Sb": [[4.92, 9.59, 11.47], [2.02, 1.77, 10.11], [8.89, 14.01, 2.85], [7.79, 12.91, 6.14], [12.87, 6.16, 8.09], [4.99, 1.04, 13.81], [3.19, 12.75, 10.15], [6.23, 4.47, 12.9], [2.54, 7.93, 5.76], [14.6, 13.54, 7.62], [3.32, 3.88, 6.35], [12.2, 11.94, 4.9], [7.31, 11.86, 14.88], [8.24, 4.93, 7.74], [3.87, 0.09, 6.98], [2.28, 11.19, 0.51], [13.04, 1.01, 10.9], [4.77, 9.87, 2.73], [13.07, 7.67, 3.96], [10.78, 2.64, 14.28], [7.6, 12.36, 9.99], [1.78, 6.08, 9.39], [9.36, 14.3, 12.89], [6.97, 8.36, 6.71], [2.3, 12.11, 4.62], [0.4, 14.79, 0.07], [10.05, 0.41, 8.49], [10.73, 10.54, 1.53], [8.92, 8.28, 10.27], [14.46, 9.66, 6.97]], "Se": [[6.92, 13.83, 12.11], [5.34, 2.19, 6.49], [14.36, 10.32, 4.4], [4.49, 10.67, 5.21], [8.69, 6.68, 5.78], [13.92, 13.94, 5.14], [7.41, 10.09, 11.91], [10.77, 8.98, 3.72], [7.49, 14.42, 0.61], [11.93, 12.66, 2.38], [5.18, 11.43, 9.07], [2.24, 9.31, 2.34], [3.7, 4.37, 8.9], [12.91, 11.52, 7.98], [8.28, 11.27, 2.46], [12.12, 8.21, 6.68], [4.18, 0.21, 10.43], [7.11, 2.48, 14.28], [0.45, 14.77, 11.06], [9.73, 11.82, 13.87], [6.71, 14.32, 4.23], [4.4, 12.24, 1.69], [3.1, 6.38, 11.74], [0.67, 12.84, 1.76], [10.13, 13.94, 5.77], [7.17, 14.41, 8.2], [1.79, 11.85, 7.16], [3.97, 3.15, 12.59], [12.71, 0.82, 8.3], [1.61, 1.37, 7.51], [3.89, 11.81, 12.51], [3.09, 14.6, 4.55]], "Te": [[2.41, 3.94, 0.4], [8.35, 3.8, 3.45], [1.61, 7.88, 13.2], [10.36, 5.67, 9.49], [5.15, 5.56, 1.15], [10.41, 6.68, 1.31], [7.35, 7.16, 2.13], [0.63, 5.83, 6.31], [1.35, 4.78, 2.89], [9.71, 5.21, 13.9], [9.55, 2.09, 10.94], [13.28, 7.07, 1.02], [6.49, 7.07, 9.22], [13.73, 9.94, 14.73], [13.58, 3.36, 14.3], [12.68, 14.16, 14.0], [11.65, 5.09, 3.78], [7.12, 3.23, 10.32], [13.72, 1.25, 2.0], [14.2, 12.06, 12.84], [11.82, 8.47, 13.23], [0.58, 2.32, 3.81], [10.1, 2.04, 2.13], [1.25, 9.98, 11.43], [12.58, 3.92, 6.19], [2.99, 8.49, 8.46], [10.72, 13.26, 10.55], [11.96, 9.83, 10.87], [9.07, 9.97, 8.02], [4.78, 6.23, 5.38], [14.2, 8.38, 10.03], [7.58, 8.49, 14.58], [10.05, 2.86, 6.55], [5.76, 3.39, 2.9], [13.63, 5.21, 12.22], [14.11, 3.61, 9.99], [3.23, 1.43, 1.22], [4.77, 8.49, 14.24]]}}, "density": {"method": "The volume that VASP's r²SCAN+rVV10 gave after the learned potential's quench.", "known_error": "It was about 4% under the measured density in 32 chalcogenide glasses and films.", "g_per_cm3": 5.52}, "thermal_conductivity": {"method": "Calculated by the harmonic theory of Allen and Feldman, in r²SCAN+rVV10 without spin, by our plane-wave PAW DFT code. That relaxed the cell's atoms again at its volume, to 0.003 eV/Å, and found its force constants by perturbation theory, at 300 eV and Γ. They were interpolated to 4×4×4 wavevectors, with the long-ranged forces of the Born charges. A mode's diffusivity sums its couplings to the others by the heat flux, and we gave that sum's delta function a Gaussian's standard deviation of 0.29 meV, which is four spacings of the lower half of the modes. The modes have Bose–Einstein statistics, and the structure is frozen at every temperature. Anharmonicity, the long free paths of sound waves, any electrons' heat and a film's interfaces are left out.", "known_error": "It usually reads low, and it failed its check on changes. For about 35 chalcogenide glasses and films at room temperature, it gave a median of about 0.75 of the measured value, and 0.6 to 1.15 for eight in ten. Most bulk selenides read about 0.7, as did Ge₂Sb₂Te₅, the best-measured film, while one laboratory's films and two Te-rich glasses mostly read high. It followed the changes among bulk Ge–Ga–Se glasses, but among like tellurides it did worse than assuming none. Other temperatures are unchecked, and many such glasses soften or crystallise below 600 K.", "at_300_k_w_per_m_k": 0.155, "along_x_y_and_z_at_300_k_w_per_m_k": [0.141, 0.153, 0.17], "by_temperature_w_per_m_k": {"100 K": 0.142, "150 K": 0.149, "200 K": 0.152, "250 K": 0.154, "300 K": 0.155, "400 K": 0.155, "500 K": 0.156, "600 K": 0.156}}, "dielectric_response": {"method": "Perturbation theory in r²SCAN+rVV10 by our DFT code, on one shifted k-point, with the ions' part from the harmonic modes at Γ. One soft mode can dominate that part in a cell.", "known_error": "These weren't checked against measurements, and defect levels in a quenched cell's gap can inflate them. In 99 chalcogenide cells the electronic constant was a median 6% above that of a method in VASP, and the static one 9%. In this cell, the program warned that the k-points may be too few for this response.", "electronic_dielectric_constant": 15.3, "static_dielectric_constant": 43.4, "mean_born_charges_e": {"Sb": 3.61, "Se": -2.43, "Te": -0.8}}, "notes_on_the_results": {"remarks": ["1 of the 6 melts ended with crystallites or stacked layers, and is left out."]}, "run_times": ["r²SCAN+rVV10 relaxation, perturbation theory with a field and Allen–Feldman sums in our DFT code (100 atoms): 3,364 s on 16 vCPUs (AMD EPYC)."]}